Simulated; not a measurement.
{"formula": "SrCaGaGeN", "space_group": "P2_1/m", "property": "Seebeck coefficient against doping and temperature", "of": {"carriers": "holes"}, "method": {"name": "Boltzmann equation at a constant relaxation time, on r²SCAN's bands with spin–orbit coupling", "program": "The DFT code and BoltzTraP2 26.3.1", "known_error": "In our tests on 18 doped crystals with gaps under 1 eV in r²SCAN, it missed 76 measured coefficients by 24 μV/K in the median, and nine in ten by under 100."}, "notes": ["BoltzTraP2 interpolated the bands from 562 k-points that symmetry leaves distinct, and misses further points near the edges by about 1 meV.", "The undoped values hang on the gap, and the coefficient above all on the assumption that electrons and holes have the same relaxation time.", "Each mass is that of one parabolic band with as many holes and the same conductivity or Seebeck coefficient. Those are of the holes alone, and count the undoped crystal's own among them.", "While one sign of carrier conducts, the coefficient depends on how the relaxation time changes with energy, and not on its length. The second set of values has scattering in proportion to the density of states, which in doped crystals missed measurements by more, nearly always falling short, and sometimes had the wrong sign.", "The highest power factor is sought among the dopings of 10¹⁷ to 10²¹ per cm³ that give the coefficient the carriers' own sign, and leave the Fermi level within 0.5 eV of the gap.", "Doping only moves the Fermi level in the static crystal's bands, which is crude at 10²¹ per cm³. Phonon drag and polarons are left out, and whether the crystal can be so doped or so heated isn't calculated."], "caution": "Some of these results are doubtful; see the notes after them.", "structure": {"cell": {"a": 6.769, "b": 3.995, "c": 8.494, "beta": 108.36}, "sites": [["Sr", "2e", 0.1914, 0.25, 0.3765], ["Ca", "2e", 0.1876, 0.25, 0.9669], ["Ga", "2e", 0.5345, 0.25, 0.7734], ["Ge", "2e", 0.6795, 0.25, 0.2882], ["N", "2e", 0.8276, 0.25, 0.8421]], "relaxed_in": "r²SCAN", "starting_structure": "a calculated one from the Open Quantum Materials Database"}, "values": {"net_doping_per_cm3": [1e+18, 1e+19, 1e+20, 1e+21], "seebeck_coefficient_microvolt_per_K": {"300 K": [325, 215, 78, null], "600 K": [129, 190, 141, 35], "900 K": [106, 126, 166, 55]}, "seebeck_coefficient_with_scattering_by_density_of_states_microvolt_per_K": {"300 K": [320, 163, 36, null], "600 K": [206, 194, 83, 7], "900 K": [163, 161, 117, 16]}, "seebeck_coefficient_by_axis_microvolt_per_K": {"best conducting": {"300 K": [351, 216, 79, null], "600 K": [192, 224, 144, 37], "900 K": [160, 172, 176, 56]}, "second": {"300 K": [141, 212, 73, null], "600 K": [-190, -33, 124, 10], "900 K": [-169, -138, 98, 24]}, "third": {"300 K": [184, 201, 58, null], "600 K": [-27, 27, 91, -16], "900 K": [-68, -54, 17, -7]}}, "conductivity_over_relaxation_time_1e18_per_ohm_m_s": {"300 K": [0.17, 1.3, 11, null], "600 K": [1.6, 2.0, 11, 75], "900 K": [4.9, 5.2, 11, 73]}, "conductivity_over_relaxation_time_by_axis_1e18_per_ohm_m_s": {"best conducting": {"300 K": [0.43, 3.4, 31, null], "600 K": [3.8, 5.3, 30, 220], "900 K": [12, 13, 30, 210]}, "second": {"300 K": [0.041, 0.27, 2.3, null], "600 K": [0.6, 0.56, 2.1, 7.1], "900 K": [1.8, 1.7, 2.2, 7.3]}, "third": {"300 K": [0.026, 0.16, 1.2, null], "600 K": [0.29, 0.32, 0.99, 1.5], "900 K": [0.86, 0.85, 1.0, 1.6]}}, "undoped_seebeck_coefficient_microvolt_per_K": {"300 K": 183, "600 K": 120, "900 K": 104}, "undoped_seebeck_coefficient_with_scattering_by_density_of_states_microvolt_per_K": {"300 K": 350, "600 K": 206, "900 K": 163}, "undoped_seebeck_coefficient_by_axis_microvolt_per_K": {"best conducting": {"300 K": 279, "600 K": 186, "900 K": 158}, "second": {"300 K": -283, "600 K": -204, "900 K": -172}, "third": {"300 K": 45, "600 K": -36, "900 K": -70}}, "undoped_conductivity_over_relaxation_time_1e18_per_ohm_m_s": {"300 K": 0.092, "600 K": 1.5, "900 K": 4.8}, "undoped_conductivity_over_relaxation_time_by_axis_1e18_per_ohm_m_s": {"best conducting": {"300 K": 0.22, "600 K": 3.7, "900 K": 12}, "second": {"300 K": 0.04, "600 K": 0.61, "900 K": 1.8}, "third": {"300 K": 0.018, "600 K": 0.29, "900 K": 0.86}}, "undoped_carriers_of_each_sign_per_cm3": {"300 K": 5.3e+17, "600 K": 9.7e+18, "900 K": 3.4e+19}, "fermi_level_below_the_valence_band_top_eV": {"300 K": [-0.05, 0.01, 0.14, null], "600 K": [-0.05, -0.02, 0.12, 0.5], "900 K": [-0.03, -0.01, 0.09, 0.48]}, "conductivity_mass_in_electron_masses": {"300 K": [0.22, 0.22, 0.25, null], "600 K": [0.24, 0.24, 0.26, 0.38], "900 K": [0.27, 0.27, 0.28, 0.39]}, "seebeck_mass_in_electron_masses": {"300 K": [0.51, 0.51, 0.58, null], "600 K": [0.56, 0.57, 0.61, 0.59], "900 K": [0.61, 0.61, 0.63, 0.62]}, "highest_power_factor_over_relaxation_time_1e10_W_per_m_K2_s": {"300 K": 7.1, "600 K": 22, "900 K": 37}, "doping_at_that_power_factor_per_cm3": {"300 K": 4e+19, "600 K": 2e+20, "900 K": 2e+20}, "seebeck_coefficient_at_that_power_factor_microvolt_per_K": {"300 K": 120, "600 K": 115, "900 K": 127}, "gap_of_these_bands_eV": 0.2}, "ground_state": {"method": "r²SCAN", "program": "dft", "energy_above_hull_meV_per_atom": 0, "magnetic_order": "none"}, "notes_on_the_results": {"notes": ["The undoped crystal's own electrons and holes change the coefficient by 10 μV/K or more up to 10¹⁸ per cm³ at 300 K, up to 10¹⁹ at 600 K and up to 10²⁰ at 900 K, and the second set's often at heavier doping and lower temperature too. Those values hang on the gap, and on giving electrons and holes the same relaxation time. r²SCAN usually makes a gap too narrow. HSE06 gives these bands a gap of 0.49 eV.", "The bands have a gap of 0.20 eV, against a gap of 0.20 eV without spin–orbit coupling.", "Within 0.3 eV of their top, the valence bands have maxima at Γ (one valley).", "A null Seebeck coefficient at one doping is where the Fermi level would lie over 0.5 eV beyond the gap, which wasn't calculated.", "The values without an axis are for grains of all orientations side by side. In so low a symmetry the axes are the conductivity's principal ones, which are found anew at each doping and temperature. It can conduct under 5% as well along the second and along the third as it does at best, so the coefficient there is of little use, and a few carriers of the other sign can set it.", "The remaining notes are on the crystal's structure and ground state.", "In r²SCAN, a gap as narrow as this crystal's is often half the real one, or less."]}, "run_times": {"this_property": ["r²SCAN+SOC single point with band energies, 4 runs (10 atoms, 96 k-points): from 17 s (bands at 56 k-points) to 50 s (bands at 190 k-points) on 16 vCPUs (AMD EPYC), summing to 2.4 min.", "BoltzTraP2, band interpolation and Boltzmann transport (10 atoms, 6 bands, 562 irreducible k-points): 19 s on 4 vCPUs (AMD EPYC).", "BoltzTraP2, band interpolation and search for valleys (10 atoms, 6 bands, 562 irreducible k-points): 17 s on 4 vCPUs (AMD EPYC).", "Together these used 41 vCPU-minutes."]}}